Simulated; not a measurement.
{"formula": "MgGaAl3", "space_group": "P2_1/m", "property": "electric field gradients and quadrupole couplings", "method": {"name": "r²SCAN", "program": "dft", "known_error": "In our tests on 74 crystals, 83 quadrupole couplings of various elements lay typically 10% from the measured ones, and within 25% four times in five, though small ones can be far off."}, "notes": ["The gradients are for atoms at rest. Vzz is the tensor's principal value of largest size. A coupling is the size of eQVzz/h, for the isotope's tabulated quadrupole moment Q (Stone, IAEA, INDC(NDS)-0833, 2021). A site's number counts its element's sites in the structure's order."], "caution": "Some of these results are doubtful; see the notes after them.", "structure": {"cell": {"a": 5.46, "b": 5.466, "c": 6.149, "beta": 98.96}, "sites": [["Mg", "2e", 0.1417, 0.25, 0.1849], ["Ga", "2e", 0.9184, 0.25, 0.7115], ["Al", "2e", 0.5974, 0.25, 0.9801], ["Al", "4f", 0.3152, 0.0008, 0.6346]], "relaxed_in": "r²SCAN", "starting_structure": "a calculated one from the Alexandria database"}, "values": {"sites": {"Mg": {"Vzz_1e21_V_per_m2": 0.46, "asymmetry": 0.27, "isotope": "25Mg", "quadrupole_coupling_size_MHz": 2.22, "highest_NQR_line_MHz": 0.656}, "Ga": {"Vzz_1e21_V_per_m2": 3.98, "asymmetry": 0.05, "isotope": "69Ga", "quadrupole_coupling_size_MHz": 16.4, "highest_NQR_line_MHz": 8.23}, "Al1": {"Vzz_1e21_V_per_m2": -1.09, "asymmetry": 0.84, "Vzz_axis": "at 36° to its shortest bond (to Ga)", "isotope": "27Al", "quadrupole_coupling_size_MHz": 3.86, "highest_NQR_line_MHz": 1.05}, "Al2": {"Vzz_1e21_V_per_m2": 0.99, "asymmetry": 0.23, "Vzz_axis": "at 34° to its shortest bond (to Ga)", "isotope": "27Al", "quadrupole_coupling_size_MHz": 3.51, "highest_NQR_line_MHz": 1.04}}}, "ground_state": {"method": "r²SCAN", "program": "dft", "energy_above_hull_meV_per_atom": 112, "magnetic_order": "none"}, "notes_on_the_results": {"notes": ["By Löwdin's projections, Al1's p orbital along the axis of Vzz holds 0.76 electrons, and the two across it 0.77 each on average; Al2's p orbital along the axis of Vzz holds 0.72 electrons, and the two across it 0.74 each on average. These counts move charge from anions to cations, so they compare only between sites with like neighbours, and to about 0.03 electron. In our tests an imbalance of under 0.2 electron followed the gradient poorly.", "At Mg and Ga, a coarser mesh of k-points may change the gradient by up to a quarter, or by 0.04 × 10²¹ V/m² where it is small.", "Where the asymmetry is near 1, Vzz's sign and axis say little.", "The remaining notes are on the crystal's structure and ground state.", "The crystal's relaxation began in space group P2_1/c with 20 atoms in the primitive cell, and ended within 0.03 Å of the higher symmetry of space group P2_1/m."]}, "run_times": {"this_property": ["r²SCAN single point with electric field gradients, 2 runs (10 atoms): 10 s (1,008 k-points) and 16 s (2,200 k-points) on 16 vCPUs (AMD EPYC).", "r²SCAN single point (10 atoms, 480 k-points): 10 s on 16 vCPUs (AMD EPYC).", "Together these used 9.6 vCPU-minutes."]}}